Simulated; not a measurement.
{"material": "amorphous SiO₂/largely crystalline HfO₂ with an oxide layer of 75% Ga and 25% Ba", "family": "dipole layers between amorphous silica and largely crystalline hafnia", "design": {"dopant": "Ga", "codopant": "Ba", "share": 25}, "added_cations_1e14_per_cm2": {"Ba": 1.81, "Ga": 5.44}, "method": "Learned potentials made this structure. NEP89 quenched the two films, and PET-MAD relaxed them, and then, with every mass set to 25 u, melted the middle of the stack at 5000 K, held it at 3200 K for 4.5 ps, cooled it to 1400 K in 9 ps and then to 100 K, and relaxed it. r²SCAN at 500 eV (PAW, Γ point, dipole correction) then relaxed it for up to 12 steps, towards 0.12 eV/Å. Atoms tagged 0 stayed where the potentials put them, and those tagged 2 moved as one body. The undoped stacks' and crystalline oxides' values were calculated beforehand in the DFT code, with the same PAW files. A threshold shift is the vacuum step of a blank, which is the same stack with a layer of HfO₂, less this stack's.", "check_against_measurements": "This method missed its check: for six elements, differences between mean shifts were 0.32 V off, where 0.25 was allowed and predicting no change gives 0.44. That supports a large change's direction, and not its size. The other quantities are unchecked. No measured shift was compared for Ba. No measured shift was compared for Ga.", "limits": "There is no silicon channel, gate metal or fixed charge, and the layer was put at the interface by hand. The potentials have no explicit long-range electrostatics. PET-MAD's energies favour large dipoles more than r²SCAN's do, so it probably exaggerates differences between layers. The slab's free faces can set its gap. The melt's height is fixed by an assumed volume for each oxide, which the added thickness mostly repeats.", "note": "This is one small glass. Its step scatters from glass to glass by 0.6 to 1.2 V, depending on the layer, so only the mean of many is a prediction. A state's shares are as the DFT code divides it among the atoms, and another division would give other shares.", "zero_of_the_shifts": "The blank only adds HfO₂ to HfO₂, which should shift nothing, yet its vacuum step lies 0.26 ± 0.05 V from that of the stack with no layer, for an unknown cause. So the zero of these shifts is unsure by about that much, and those from the blank were mostly more negative than the measured ones.", "threshold_shift_of_all_cells_V": {"mean": -0.39, "standard_error": 0.079, "cells": 128, "mean_from_the_stack_with_no_layer": -0.126}, "r2SCAN": {"vacuum_step_hafnia_less_silica_eV": -0.978, "slab_gap_eV": 3.624, "highest_filled_state_shares": {"O": 0.94, "Si": 0.05, "Hf": 0.0, "Ga": 0.0, "Ba": 0.01}, "lowest_empty_state_shares": {"O": 0.54, "Si": 0.02, "Hf": 0.14, "Ga": 0.23, "Ba": 0.07}, "threshold_shift_V": 0.012, "largest_force_left_eV_per_angstrom": 0.088, "dopants": {"Ba": {"effective_coordination_number": 5.37, "oxygen_bond_angstrom": 2.692, "share_of_its_oxygens_on_Si": 0.73, "share_of_its_oxygens_on_Hf": 0.18}, "Ga": {"effective_coordination_number": 3.95, "oxygen_bond_angstrom": 1.863, "share_of_its_oxygens_on_Si": 0.3, "share_of_its_oxygens_on_Hf": 0.75}}, "Si_O_Si_bridges": 43, "oxygens_on_one_Si": 11, "O_O_bonds": 0}, "HSE06_on_that_structure": {"vacuum_step_hafnia_less_silica_eV": -1.052, "slab_gap_eV": 4.727}, "structure_from_the_learned_potentials": {"cell_angstrom": [10.5, 10.5, 29.0], "elements": "O Si Si Si O O O Si O O O O O O O Si O O Si Si O O Si O O Si O O Si O Si O Si O Si O O O Si O O O O O Si Si O O O Si O O O O Si O O Si O O O O O Si O Si O Si Si Si O O O O Hf O O O Hf Hf O Hf O Hf Hf O O Hf O O O O Hf O O O O Hf Hf O O O Hf O O Hf O O O O Hf O Hf Hf O O Hf Hf Hf O O O O O O O O O Hf O O Hf Hf Hf Hf O O O O Hf O O O O O O O Ga O Ga O Ga O O Ba O O Ga Ba Ga Ga O O", "tags": "0001010110010101001110110111000101111000000100001001010101111010110001011212121111122222121211121222222211212221121212112122121111212212112221111111111111111111111", "positions_angstrom": [[7.743, 0.365, 5.635], [9.655, 6.299, 8.254], [7.18, 1.645, 6.51], [8.222, 6.614, 11.096], [1.966, 5.513, 5.837], [2.776, 3.827, 9.806], [10.245, 7.582, 7.468], [2.771, 9.566, 10.315], [2.176, 0.601, 10.842], [6.762, 8.245, 5.44], [7.498, 1.3, 8.088], [10.168, 0.177, 10.764], [8.402, 5.485, 7.603], [5.965, 9.676, 12.624], [0.429, 5.288, 8.175], [10.037, 0.13, 12.394], [3.124, 0.401, 6.861], [3.268, 7.054, 7.599], [1.805, 8.585, 12.75], [2.77, 4.43, 11.309], [6.83, 5.708, 11.127], [9.973, 4.476, 5.883], [5.235, 6.076, 11.233], [4.956, 7.216, 12.339], [5.882, 6.712, 7.428], [0.691, 2.926, 12.343], [7.68, 8.116, 11.311], [7.137, 10.373, 10.254], [1.796, 0.036, 7.731], [5.55, 1.588, 6.31], [4.544, 6.226, 8.186], [1.888, 8.456, 11.145], [3.195, 3.532, 8.278], [9.103, 6.618, 9.733], [2.009, 4.38, 18.782], [0.018, 4.131, 13.136], [3.458, 7.432, 19.737], [1.057, 1.199, 8.626], [6.973, 10.341, 8.637], [4.412, 6.795, 5.301], [4.245, 4.676, 7.803], [9.366, 8.758, 5.449], [4.045, 2.17, 8.386], [4.352, 4.746, 11.655], [7.913, 9.271, 6.029], [8.308, 4.665, 6.206], [7.144, 5.593, 5.402], [2.264, 9.379, 8.777], [2.334, 3.153, 12.319], [2.872, 6.86, 6.021], [5.365, 10.351, 8.279], [4.692, 6.491, 9.767], [7.734, 9.245, 7.678], [4.277, 9.686, 10.678], [6.051, 6.814, 5.816], [0.394, 2.678, 10.743], [7.751, 3.126, 6.18], [7.298, 9.603, 11.688], [10.44, 1.607, 12.99], [1.232, 7.315, 13.567], [9.14, 6.195, 12.314], [1.903, 3.441, 7.266], [3.346, 3.382, 15.399], [0.908, 4.65, 6.743], [1.716, 5.59, 11.484], [4.824, 8.591, 13.196], [0.64, 10.018, 6.76], [0.274, 8.526, 6.269], [4.538, 0.976, 7.428], [0.799, 1.203, 10.19], [1.712, 7.989, 5.631], [8.451, 10.34, 12.605], [5.694, 2.096, 14.241], [2.223, 5.809, 21.878], [9.872, 2.022, 19.562], [10.196, 2.314, 21.671], [8.043, 9.426, 18.32], [2.224, 9.31, 21.881], [4.853, 2.402, 19.621], [7.274, 4.12, 18.089], [8.808, 0.549, 20.048], [9.883, 5.784, 19.56], [0.595, 9.646, 13.109], [3.689, 9.308, 23.278], [6.354, 0.566, 22.176], [7.469, 2.317, 21.879], [4.941, 5.815, 21.694], [6.354, 7.564, 22.177], [6.137, 4.008, 20.02], [4.984, 0.562, 23.651], [2.948, 1.067, 16.476], [7.8, 4.066, 23.695], [9.768, 9.241, 19.498], [8.864, 3.888, 19.415], [1.959, 7.815, 16.229], [7.466, 9.315, 21.881], [5.572, 2.823, 17.698], [3.689, 2.308, 23.278], [8.946, 2.314, 23.259], [10.238, 7.564, 23.626], [7.798, 0.567, 23.694], [10.194, 5.813, 21.671], [3.688, 5.809, 23.276], [4.941, 9.314, 21.695], [5.992, 5.771, 18.175], [2.102, 0.676, 18.294], [2.541, 7.558, 23.695], [8.712, 7.535, 19.9], [2.541, 4.059, 23.694], [4.984, 7.56, 23.651], [1.109, 0.559, 22.159], [2.629, 9.308, 18.428], [1.906, 7.368, 18.163], [1.109, 4.059, 22.156], [3.451, 3.904, 19.728], [2.541, 0.558, 23.699], [0.149, 8.299, 15.687], [8.946, 5.813, 23.259], [4.601, 5.75, 19.588], [0.926, 4.142, 20.064], [10.24, 4.06, 23.627], [10.47, 8.319, 17.722], [10.237, 0.564, 23.627], [4.984, 4.062, 23.652], [9.672, 6.666, 15.185], [4.942, 2.316, 21.695], [6.116, 0.688, 19.772], [3.64, 0.794, 19.559], [4.395, 9.199, 19.591], [5.943, 7.584, 20.118], [2.224, 2.308, 21.88], [7.178, 7.564, 18.501], [1.108, 7.56, 22.156], [8.945, 9.313, 23.259], [4.765, 2.056, 15.919], [7.468, 5.814, 21.879], [0.759, 7.524, 19.994], [9.682, 10.068, 15.492], [7.799, 7.563, 23.693], [6.354, 4.064, 22.177], [10.194, 9.314, 21.671], [5.153, 8.412, 14.733], [3.269, 9.154, 13.214], [8.483, 5.935, 17.977], [5.39, 8.722, 17.949], [8.315, 1.943, 17.625], [7.516, 4.492, 16.06], [9.704, 1.086, 16.439], [7.242, 7.717, 16.396], [8.206, 6.194, 16.057], [0.064, 2.512, 15.659], [1.822, 2.733, 16.042], [0.763, 5.506, 18.127], [0.072, 0.682, 17.986], [4.536, 1.443, 11.894], [3.069, 5.563, 18.16], [6.118, 0.361, 16.579], [7.159, 0.536, 18.21], [8.19, 3.106, 14.121], [0.381, 5.913, 12.724], [5.944, 9.055, 16.186], [1.786, 2.958, 17.954], [0.975, 0.678, 20.103]]}, "structure_after_r2SCAN": {"cell_angstrom": [10.5, 10.5, 29.0], "elements": "O Si Si Si O O O Si O O O O O O O Si O O Si Si O O Si O O Si O O Si O Si O Si O Si O O O Si O O O O O Si Si O O O Si O O O O Si O O Si O O O O O Si O Si O Si Si Si O O O O Hf O O O Hf Hf O Hf O Hf Hf O O Hf O O O O Hf O O O O Hf Hf O O O Hf O O Hf O O O O Hf O Hf Hf O O Hf Hf Hf O O O O O O O O O Hf O O Hf Hf Hf Hf O O O O Hf O O O O O O O Ga O Ga O Ga O O Ba O O Ga Ba Ga Ga O O", "tags": "0001010110010101001110110111000101111000000100001001010101111010110001011212121111122222121211121222222211212221121212112122121111212212112221111111111111111111111", "positions_angstrom": [[7.743, 0.365, 5.635], [9.655, 6.299, 8.254], [7.18, 1.645, 6.51], [8.294, 6.486, 11.127], [1.966, 5.513, 5.837], [2.715, 3.86, 9.785], [10.245, 7.582, 7.468], [2.84, 9.51, 10.306], [2.139, 0.473, 10.87], [6.762, 8.245, 5.44], [7.498, 1.3, 8.088], [10.146, 0.045, 10.616], [8.402, 5.485, 7.603], [6.028, 9.484, 12.634], [0.429, 5.288, 8.175], [10.135, -0.113, 12.236], [3.124, 0.401, 6.861], [3.268, 7.054, 7.599], [1.938, 8.345, 12.709], [2.768, 4.331, 11.336], [6.876, 5.623, 11.059], [9.973, 4.476, 5.883], [5.28, 5.95, 11.198], [5.014, 7.05, 12.341], [5.882, 6.712, 7.428], [0.756, 2.728, 12.354], [7.798, 7.999, 11.388], [7.178, 10.248, 10.246], [1.796, 0.036, 7.731], [5.55, 1.588, 6.31], [4.544, 6.226, 8.186], [2.156, 8.242, 11.111], [3.195, 3.532, 8.278], [9.146, 6.577, 9.748], [2.506, 3.563, 18.827], [-0.004, 3.789, 13.259], [3.966, 6.614, 19.803], [1.057, 1.199, 8.626], [6.973, 10.341, 8.637], [4.412, 6.795, 5.301], [4.245, 4.676, 7.803], [9.366, 8.758, 5.449], [4.045, 2.17, 8.386], [4.375, 4.635, 11.615], [7.913, 9.271, 6.029], [8.308, 4.665, 6.206], [7.144, 5.593, 5.402], [2.264, 9.379, 8.777], [2.391, 2.988, 12.295], [2.872, 6.86, 6.021], [5.365, 10.351, 8.279], [4.71, 6.457, 9.767], [7.734, 9.245, 7.678], [4.335, 9.746, 10.662], [6.051, 6.814, 5.816], [0.382, 2.566, 10.767], [7.751, 3.126, 6.18], [7.348, 9.478, 11.68], [10.677, 1.285, 12.916], [1.411, 7.128, 13.65], [9.202, 6.018, 12.329], [1.903, 3.441, 7.266], [3.78, 2.439, 15.273], [0.908, 4.65, 6.743], [1.665, 5.392, 11.722], [4.948, 8.375, 13.258], [0.64, 10.018, 6.76], [0.274, 8.526, 6.269], [4.538, 0.976, 7.428], [0.8, 1.112, 10.179], [1.712, 7.989, 5.631], [8.537, 10.234, 12.57], [6.123, 1.352, 14.36], [2.734, 5.012, 21.932], [10.383, 1.227, 19.633], [10.707, 1.517, 21.725], [8.561, 8.618, 18.323], [2.735, 8.513, 21.935], [5.368, 1.597, 19.69], [7.773, 3.349, 18.128], [9.313, -0.253, 20.087], [10.384, 4.999, 19.602], [0.638, 9.325, 12.843], [4.2, 8.512, 23.332], [6.865, -0.231, 22.23], [7.98, 1.52, 21.933], [5.452, 5.018, 21.748], [6.865, 6.766, 22.231], [6.644, 3.215, 20.072], [5.495, -0.234, 23.705], [3.441, 0.231, 16.568], [8.31, 3.269, 23.749], [10.269, 8.417, 19.55], [9.37, 3.114, 19.437], [2.481, 6.975, 16.299], [7.977, 8.518, 21.936], [6.06, 2.056, 17.757], [4.2, 1.511, 23.332], [9.457, 1.517, 23.313], [10.749, 6.767, 23.68], [8.309, -0.23, 23.748], [10.706, 5.016, 21.725], [4.199, 5.012, 23.33], [5.452, 8.517, 21.749], [6.492, 4.982, 18.234], [2.605, -0.142, 18.381], [3.052, 6.761, 23.749], [9.189, 6.728, 19.935], [3.052, 3.262, 23.748], [5.496, 6.763, 23.706], [1.62, -0.238, 22.213], [3.111, 8.492, 18.526], [2.423, 6.549, 18.226], [1.62, 3.262, 22.21], [3.951, 3.077, 19.779], [3.052, -0.239, 23.753], [0.677, 7.495, 15.761], [9.457, 5.016, 23.313], [5.104, 4.938, 19.652], [1.43, 3.335, 20.112], [10.75, 3.264, 23.681], [10.956, 7.441, 17.791], [10.748, -0.234, 23.681], [5.496, 3.265, 23.707], [10.128, 5.904, 15.07], [5.453, 1.519, 21.75], [6.637, -0.106, 19.834], [4.166, -0.016, 19.608], [4.897, 8.388, 19.658], [6.453, 6.8, 20.152], [2.735, 1.51, 21.935], [7.664, 6.771, 18.516], [1.62, 6.763, 22.211], [9.456, 8.516, 23.313], [5.24, 1.223, 16.031], [7.979, 5.017, 21.934], [1.252, 6.725, 20.053], [10.254, 9.238, 15.555], [8.31, 6.766, 23.747], [6.865, 3.268, 22.231], [10.705, 8.516, 21.725], [5.377, 8.114, 14.762], [3.38, 8.945, 13.292], [8.999, 5.181, 17.959], [5.874, 7.931, 17.99], [8.833, 1.132, 17.657], [7.969, 3.733, 16.116], [10.215, 0.238, 16.531], [7.638, 6.908, 16.353], [8.677, 5.413, 16.037], [0.557, 1.642, 15.715], [2.305, 1.856, 16.082], [1.266, 4.692, 18.178], [0.57, -0.203, 18.074], [4.481, 1.265, 12.252], [3.577, 4.744, 18.222], [6.622, -0.402, 16.668], [7.69, -0.264, 18.289], [8.537, 2.123, 14.342], [0.324, 5.634, 13.055], [6.377, 8.302, 16.221], [2.287, 2.146, 17.987], [1.502, -0.055, 20.17]]}, "run_times": ["melt and quench of 2 cells with the learned potential PET-MAD, 64 runs (163 atoms): 2,168 to 7,586 s each on 4 vCPUs (AMD EPYC, Intel Xeon).", "r²SCAN relaxation, 128 runs (163 atoms): 116 to 710 s each on 16 vCPUs (AMD EPYC, Intel Xeon).", "HSE06 single point, 4 runs (163 atoms): 454 to 679 s each on 16 vCPUs (AMD EPYC)."]}